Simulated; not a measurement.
{"formula": "Y6Rh5Pt", "space_group": "Cmmm", "property": "electric field gradients and quadrupole couplings", "method": {"name": "r²SCAN", "program": "dft", "known_error": "These runs use's own PAW data, which differ from the ground state's."}, "notes": ["The gradients are for atoms at rest. Vzz is the tensor's principal value of largest size. A site's number counts its element's sites in the structure's order.", "Spin–orbit coupling is left out, which can move the gradients at and beside Pt. In our tests it moved some heavy elements' by next to nothing, and Bi's in Bi₂Se₃ by over half.", "We haven't compared a gradient at Pt with measurement, so the known error doesn't cover it."], "caution": "Some of these results are doubtful; see the notes after them.", "values": {"sites": {"Y1": {"Vzz_1e21_V_per_m2": null}, "Y2": {"Vzz_1e21_V_per_m2": 0.62, "asymmetry": 0.23}, "Rh1": {"Vzz_1e21_V_per_m2": -0.56, "asymmetry": 0.72}, "Rh2": {"Vzz_1e21_V_per_m2": null}, "Rh3": {"Vzz_1e21_V_per_m2": null}, "Pt": {"Vzz_1e21_V_per_m2": 0.64, "asymmetry": 0.62, "Vzz_axis": "along c"}}}, "structure": {"cell": {"a": 4.857, "b": 14.57, "c": 6.827}, "sites": [["Y", "4k", 0, 0, 0.2487], ["Y", "8n", 0, 0.3326, 0.2497], ["Rh", "2b", 0.5, 0, 0], ["Rh", "4i", 0, 0.1662, 0], ["Rh", "4j", 0, 0.1683, 0.5], ["Pt", "2c", 0.5, 0, 0.5]], "relaxed_in": "r²SCAN", "starting_structure": "a calculated one from the Alexandria database"}, "ground_state": {"method": "r²SCAN", "program": "dft", "energy_above_hull_meV_per_atom": 14, "magnetic_order": "none"}, "notes_on_the_results": {"notes": ["In 10²¹ V/m², Vzz comes out as +0.17 (asymmetry 0.76) at Y1, −0.96 (asymmetry 0.22) at Rh2 and −0.74 (asymmetry 0.11) at Rh3. That isn't given as a value, since it changes much with the k-points.", "At Pt, a coarser mesh of k-points changes the gradient by 18%.", "By Löwdin's projections in the DFT code, Pt's d orbitals hold 9.02 electrons, and dxy + dx²−y² − (dxz + dyz)/2 − dz² is 0.00, with z along the axis of Vzz. These counts move charge from anions to cations, so they compare only between sites with like neighbours, and to about 0.03 electron. A positive imbalance makes Vzz more positive, but uneven p orbitals, which aren't counted, often outweigh it.", "The gradient at Pt is what is left of large parts that cancel.", "At Y2 and Rh1, a coarser mesh of k-points may change the gradient by up to a quarter, or by 0.04 × 10²¹ V/m² where it is small."]}, "run_times": {"this_property": ["r²SCAN single point with electric field gradients (12 atoms, 900 k-points): 2.0 min on 4 vCPUs (Intel Xeon).", "r²SCAN single point with electric field gradients on a coarser k-mesh as a check (12 atoms, 420 k-points): 77 s on 4 vCPUs (Intel Xeon).", "r²SCAN single point (12 atoms, 420 k-points): 15 s on 16 vCPUs (AMD EPYC).", "Together these used 17 vCPU-minutes."]}}